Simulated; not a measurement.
{"formula": "Cu3(TeO3)2Cl2", "space_group": "C2/m", "property": "orbital make-up of the electronic states", "method": {"name": "r²SCAN+U+rVV10 (U = 3 eV on Cu), with Löwdin's projections of the states", "program": "our DFT code", "known_error": "In our tests on eleven compounds of Cr to Ni, VASP's U, which acts on other orbitals than our DFT code's, gave the d states 1 to 9 points more of the valence edge, in one made the lowest empty state another band's, and moved the d states' centre up by up to 0.4 eV and the anion's p down by up to 0.6 in the five where those were compared, while another choice of orbitals often changes a share by 10 to 60% of itself."}, "notes": ["Our DFT code projects the states on free atoms' orbitals, made orthogonal by Löwdin's method, and our own script averages over energy, so counts and shares are approximate.", "A shell's centre is the mean energy of the middle 80% of its filled states, over all its element's atoms, and its marks are the means around their 10% and 90% points. Its count includes its share of the bonds, so a formally empty shell has one too.", "What a shell has below the lowest energy that is counted, as in the 2s bands of N, O and F, is left out, so its count can be short.", "Energies are from the valence-band top, and states are counted down to −12 eV, or −17 for Te 5s. A shell may have gaps between its marks, so its centre is a mean and needn't be a level. Weight in a distant band can pull a mark far out, and the centre too.", "The U lowers the filled states of the shell that it acts on and raises the empty ones, so these figures depend on its size.", "The shares of the highest filled and the lowest empty state are means over any states that are degenerate with them. Those within 0.3 eV can differ, since a flatter band nearby can outweigh that state.", "The rest of the states lies in shells that aren't named, such as most elements' outer s, or in no orbital, as between the atoms. Most metals' empty p shells aren't projected on, so their neighbours' counts and shares take in part of that weight.", "These states are calculated without spin–orbit coupling, which would split Te 5p.", "The remaining notes are on the crystal's structure and ground state.", "In our tests on ten oxides and oxychlorides of divalent Cu, the gap in r²SCAN with a U missed measured ones by 0.4 eV on average, and was from 1.0 too narrow to 0.4 too wide.", "r²SCAN+U+rVV10 can choose the wrong magnetic order, or give one to a crystal that really has none."], "caution": "The crystal's structure or ground state is in some doubt; see the notes after the results.", "structure": {"cell": {"a": 9.268, "b": 6.249, "c": 7.813, "beta": 108.12}, "sites": [["Cu", "2a", 0, 0, 0], ["Cu", "4i", 0.4169, 0, 0.1483], ["Te", "4i", 0.1619, 0, 0.7252], ["Cl", "4i", 0.291, 0, 0.3596], ["O", "4i", 0.3611, 0, 0.8681], ["O", "8j", 0.0814, 0.1958, 0.8598]], "relaxed_in": "r²SCAN+U+rVV10 (U = 3 eV on Cu)", "starting_structure": "a calculated one, made by putting other elements into a structure from the Materials Project or the Crystallography Open Database and relaxing it with the learned potential PET-OMat"}, "values": {"filled_shells": {"Cu 3d": {"electrons_per_atom": 9.2, "centre_eV": -3.34, "lower_mark_eV": -5.4, "upper_mark_eV": -1.3}, "Te 5s": {"electrons_per_atom": 1.3, "centre_eV": -8.66, "lower_mark_eV": -10.3, "upper_mark_eV": -2.0}, "Te 5p": {"electrons_per_atom": 2.0, "centre_eV": -4.34, "lower_mark_eV": -6.4, "upper_mark_eV": -1.5}, "Cl 3p": {"electrons_per_atom": 5.6, "centre_eV": -1.81, "lower_mark_eV": -3.8, "upper_mark_eV": -0.7}, "O 2p": {"electrons_per_atom": 5.1, "centre_eV": -3.16, "lower_mark_eV": -6.5, "upper_mark_eV": -0.8}}, "shares_within_0.3_eV_of_the_valence_band_top_percent": {"O 2p": 51, "Cl 3p": 20, "Cu 3d": 20, "Te 5p": 3, "Te 5s": 3, "the rest": 4}, "shares_within_0.3_eV_of_the_conduction_band_bottom_percent": {"Cu 3d": 65, "O 2p": 15, "Cl 3p": 6, "Te 5p": 6, "the rest": 7}, "shares_of_the_highest_filled_state_percent": {"O 2p": 50, "Cl 3p": 22, "Cu 3d": 16, "Te 5p": 4, "Te 5s": 4, "the rest": 3}, "shares_of_the_lowest_empty_state_percent": {"Cu 3d": 70, "Cl 3p": 8, "O 2p": 7, "Te 5p": 6, "the rest": 9}}, "ground_state": {"method": "r²SCAN+U+rVV10", "program": "our DFT code", "energy_above_hull_meV_per_atom": 21, "magnetic_order": "antiferromagnetic"}, "notes_on_the_results": {"notes": ["The remaining notes are on the crystal's structure and ground state.", "The electrons with a U may settle in several states, and this is the lowest that a search found in this cell."]}, "run_times": {"this_property": ["Our DFT code, r²SCAN+U+rVV10 single point with density of states (26 atoms, 48 k-points, 504-point k-mesh for the density of states, spin-polarised): 5.3 min on 16 vCPUs (Intel Xeon)."]}}